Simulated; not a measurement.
{"formula": "Er6CoBr10", "space_group": "P-1", "property": "effective masses", "method": {"name": "r²SCAN+rVV10 without spin–orbit coupling or phonons, as the bare bands' conductivity masses, averaged over each edge's carriers at 300 K", "program": "Our DFT code and BoltzTraP2 26.3.1", "known_error": "We have no test on magnets or on bands as narrow as its electrons', whose masses depend strongly on the functional, and whose real carriers often hop as small polarons."}, "notes": ["A carrier's mass is the harmonic mean over directions.", "The distance to the next band is the least at one k-point, among the states within 0.1 eV of the edge.", "A density-of-states mass is that of one band with both spins which would hold as many carriers.", "Real 4f levels, which are left out, can lie within the gap, and then take the place of a band edge.", "The moments are held in their order, which a real crystal may have lost at 300 K. Another order, even of nearly the same energy, can halve or double a heavy mass.", "Coordinates of k are in the reciprocal axes of the conventional cell.", "The remaining notes are on the crystal's structure and ground state.", "Er is calculated as trivalent, with its 4f electrons held in the core, so their moment and levels are left out. Its PAW file is pslibrary's, regenerated with an added f projector that was set by agreement with VASP.", "r²SCAN+rVV10 can choose the wrong magnetic order, or give one to a crystal that really has none."], "caution": "Some of these results are doubtful; see the notes after them.", "values": {"electron_mass_mₑ": 7.5, "electron_masses_by_direction_mₑ": {"at 13° from [01−1]": 5.2, "at 15° from [1−1−1]": 7.3, "at 17° from [111]": 14}, "electron_density_of_states_mass_mₑ": 5.1, "effective_density_of_conduction_states_at_300_K_per_cm3": 2.9e+20, "conduction_bottom_at": "near k = (0.07, 0.24, 0.03)", "distance_to_the_next_conduction_band_of_its_spin_eV": 0.61, "distance_to_the_conduction_bottom_of_the_other_spin_eV": 0.8, "hole_mass_mₑ": 1.5, "hole_masses_by_direction_mₑ": {"along c": 0.59, "at 8° from a": 4.5, "normal to the ac plane": 10}, "hole_density_of_states_mass_mₑ": 2.1, "effective_density_of_valence_states_at_300_K_per_cm3": 7.5e+19, "valence_top_at": "near k = (0.44, −0.21, 0)", "distance_to_the_next_valence_band_of_its_spin_eV": 0.16, "distance_to_the_valence_top_of_the_other_spin_eV": 0.13}, "structure": {"cell": {"a": 7.11, "b": 8.77, "c": 8.919, "alpha": 108.28, "beta": 97.33, "gamma": 105.54}, "sites": [["Er", "2i", 0.0289, 0.7131, 0.9134], ["Er", "2i", 0.1201, 0.0433, 0.7517], ["Er", "2i", 0.3629, 0.1362, 0.1775], ["Co", "1a", 0, 0, 0], ["Br", "2i", 0.088, 0.3739, 0.8204], ["Br", "2i", 0.2064, 0.7325, 0.6442], ["Br", "2i", 0.2656, 0.0899, 0.4661], ["Br", "2i", 0.3597, 0.4648, 0.2771], ["Br", "2i", 0.4499, 0.8141, 0.0893]], "relaxed_in": "r²SCAN+rVV10", "starting_structure": "a calculated one from the Materials Project"}, "ground_state": {"method": "r²SCAN+rVV10", "program": "our DFT code", "energy_above_hull_meV_per_atom": 0, "magnetic_order_without_4f_moments": "ferromagnetic", "kind_of_order_is_decided_in_this_method": false}, "notes_on_the_results": {"notes": ["The gap of these bands, 0.26 eV, is well under HSE06's, 0.64, so their edges may be other states than the real ones, or have other shapes.", "The real crystal may be a metal, without these band edges.", "The remaining notes are on the crystal's structure and ground state.", "The magnetic order is undecided, since the lowest states are too close to rank with confidence.", "The gap depends on the order: in r²SCAN+rVV10 and on the same k-points, another state, with opposed spins and no net moment, has a gap that is 0.11 eV wider.", "In r²SCAN+rVV10, a gap as narrow as this crystal's is often half the real one, or less."]}, "run_times": {"this_property": ["Our DFT code, r²SCAN+rVV10 single point with band energies, 6 runs (17 atoms, 96 k-points, spin-polarised): from 30 s (bands at 2 k-points) to 2.4 min (bands at 320 k-points) on 16 vCPUs (AMD EPYC), summing to 8.0 min.", "BoltzTraP2, band interpolation and Boltzmann transport (17 atoms, 5 bands, 590 irreducible k-points): 8 s on 4 vCPUs (AMD EPYC).", "Together these used 2.1 vCPU-hours."]}}